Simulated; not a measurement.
{"formula": "K2HgZn2Br6", "space_group": "P-1", "property": "relaxed structure and formation energy", "method": {"name": "r²SCAN+rVV10", "program": "our DFT code"}, "notes": ["The values with spin–orbit coupling rest on a further run, with no atom moved. All the others leave it out. In our tests on six compounds, our DFT code and VASP differed by 0.01 eV per atom on average in the coupling's effect on the formation energy.", "The hull is built from a list of measured and predicted phases of these elements, in the same method. Most of those were relaxed by a learned potential and then loosely by DFT, which in a few left the potential's cell as it was.", "A label such as Br1 counts that element's sites, in the structure's order.", "The formation energy is relative to bcc K, solid Hg, hcp Zn and solid Br₂.", "Our list of phases has no other structure of this formula, so none was compared.", "The gap of a halide in r²SCAN+rVV10 is typically 25 to 35% too narrow, by our tests."], "caution": "Some of these results are doubtful; see the notes after them.", "structure": {"cell": {"a": 6.021, "b": 7.056, "c": 9.069, "alpha": 68.47, "beta": 91.34, "gamma": 86.13}, "sites": [["K", "2i", 0.222, 0.2307, 0.252], ["Hg", "1a", 0, 0, 0], ["Zn", "2i", 0.3473, 0.3567, 0.6501], ["Br", "2i", 0.2715, 0.4717, 0.8581], ["Br", "2i", 0.2406, 0.6233, 0.3852], ["Br", "2i", 0.2778, 0.0326, 0.6477]], "relaxed_in": "r²SCAN+rVV10", "before_relaxation": {"source": "a calculated one from the Alexandria database", "space_group": "P-1", "cell": {"a": 7.086, "b": 8.134, "c": 8.506, "alpha": 72.57, "beta": 89.39, "gamma": 72.2}, "sites": [["K", "2i", 0.2693, 0.2567, 0.2364], ["Hg", "1a", 0, 0, 0], ["Zn", "2i", 0.3777, 0.4023, 0.6531], ["Br", "2i", 0.2333, 0.551, 0.8494], ["Br", "2i", 0.2624, 0.616, 0.3634], ["Br", "2i", 0.3388, 0.1181, 0.6639]]}}, "values": {"formation_energy_eV_per_atom": -1.232, "energy_above_hull_meV_per_atom": 61, "cohesive_energy_eV_per_atom": 2.58, "band_gap_eV": 3.69, "gap_is_direct": false, "least_direct_gap_eV": 3.85, "density_g_per_cm3": 4.13, "volume_Å3_per_atom": 32.46, "magnetic_order": "none", "formation_energy_with_spin_orbit_eV_per_atom": -1.221, "band_gap_with_spin_orbit_eV": 3.65, "least_direct_gap_with_spin_orbit_eV": 3.8, "dimensions_of_bonding": 3, "is_polar": false, "nearest_neighbours_Å": {"Zn–Br": 2.35, "K–Br": 3.34, "K–Hg": 3.54}, "neighbours": {"K": "8 Br at 3.34 to 4.00 Å and 1 Hg at 3.54 Å [1 more Br at 4.71 Å]", "Hg": "2 K at 3.54 Å (180° apart)", "Zn": "4 Br at 2.35 to 2.52 Å [ZnBr₄, with angles of 94 to 126°]", "Br1": "1 Zn at 2.35 Å and 3 K (1 at 3.38, 1 at 3.42 and 1 at 3.76 Å)", "Br2": "2 Zn at 2.48 and 2.52 Å (86° apart) and 2 K at 3.41 and 4.00 Å", "Br3": "1 Zn at 2.36 Å and 3 K (1 at 3.34, 1 at 3.35 and 1 at 3.60 Å)"}, "shortest_distances_of_other_pairs_Å": {"Zn–Zn": 3.4, "Hg–Zn": 3.99}, "lowest_mixture_of_other_formulas": [{"formula": "K2ZnBr4", "space_group": "P2_1", "share_of_atoms": 0.636, "formation_energy_eV_per_atom": -1.598, "structure_is_from": "the Materials Project"}, {"formula": "ZnBr2", "space_group": "I4_1/acd", "share_of_atoms": 0.273, "formation_energy_eV_per_atom": -1.011, "structure_is_from": "the Materials Project"}, {"formula": "Hg", "share_of_atoms": 0.091}], "energy_above_that_mixture_meV_per_atom": 61}, "notes_on_the_results": {"notes": ["DFT reaches this structure both by itself and after a learned potential has taken the relaxation's first steps. No distortion of lower symmetry was looked for, except any that an order of spins or orbitals brings, so the crystal may be unstable against one.", "The crystal's relaxation moved far from the starting structure.", "Through its 4 Br, Zn shares an edge with 1 Zn. That count leaves out K and Hg.", "No moments survive from a start with parallel spins.", "The band gap is indirect, from the zone-boundary point k = (0, 0, 0.5) to a point near k = (0.06, −0.14, 0.1). At their nearest, the two edges' k-points lie 0.28 Å⁻¹ apart. The least direct gap lies at a point near k = (0, 0.08, −0.3). Here k is in the reciprocal axes of the conventional cell."], "on_the_method": {"known_error": "On compounds with a large volume per atom in our tests, it missed measured formation enthalpies by 0.06 eV per atom and volumes by 1.7% on average. Its competing phases and elements may have used any of our builds. Put on one zero, their energies agreed within 0.13 meV per atom in nine of ten, but about one magnetic run in fifty ended in another state."}}, "run_times": {"relaxation_and_ground_state": ["The learned potential PET-MAD, first guess at the structure, which DFT may not use (11 atoms): 14 s on 4 vCPUs (AMD EPYC).", "Our DFT code, r²SCAN+rVV10 single point, 3 runs (11 atoms): from 6 s (120 k-points) to 13 s (24 k-points, spin-polarised) on 16 vCPUs, summing to 29 s.", "Our DFT code, r²SCAN+rVV10 single point (11 atoms, 24 k-points): 10 s on 4 vCPUs (Intel Xeon).", "Our DFT code, r²SCAN+rVV10 relaxation, 3 runs (11 atoms): from 7 s (24 k-points, 2 steps) to 18 s (18 k-points, 10 steps) on 16 vCPUs (Intel Xeon), summing to 36 s.", "Our DFT code, r²SCAN+rVV10 single point with band energies, 3 runs (11 atoms, 32 k-points): from 5 s (bands at 30 k-points) to 18 s (bands at 22 k-points) on 16 vCPUs, summing to 36 s.", "Our DFT code, r²SCAN+rVV10 single point with band energies (11 atoms, 32 k-points, bands at 15 k-points): 8 s on 4 vCPUs (AMD EPYC).", "Our DFT code, r²SCAN+rVV10+SOC single point with band energies (11 atoms, 24 k-points, bands at 16 k-points): 18 s on 16 vCPUs (Intel Xeon).", "Together these used 34 vCPU-minutes."]}}